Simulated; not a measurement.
{"material": "amorphous SiO₂/largely crystalline HfO₂ with an oxide layer of 50% Ac and 50% P", "family": "dipole layers between amorphous silica and largely crystalline hafnia", "design": {"dopant": "P", "codopant": "Ac", "share": 50}, "added_cations_1e14_per_cm2": {"Ac": 3.63, "P": 3.63}, "method": "Learned potentials made this structure. NEP89 quenched the two films, and PET-MAD relaxed them, and then, with every mass set to 25 u, melted the middle of the stack at 5000 K, held it at 3200 K for 4.5 ps, cooled it to 1400 K in 9 ps and then to 100 K, and relaxed it. r²SCAN at 500 eV (PAW, Γ point, dipole correction) then relaxed it for up to 12 steps, towards 0.12 eV/Å. Atoms tagged 0 stayed where the potentials put them, and those tagged 2 moved as one body. The undoped stacks' and crystalline oxides' values were calculated beforehand in the DFT code, with the same PAW files. A threshold shift is the vacuum step of a blank, which is the same stack with a layer of HfO₂, less this stack's. In trials with P alone, no chain of bonds joined the silica to the hafnia in 3 of 16 cells. The shift of such a cell is that of two separate faces with the oxide between them, and not of a bonded gate stack.", "check_against_measurements": "This method missed its check: for six elements, differences between mean shifts were 0.32 V off, where 0.25 was allowed and predicting no change gives 0.44. That supports a large change's direction, and not its size. The other quantities are unchecked. No measured shift was compared for Ac. No measured shift was compared for P.", "limits": "There is no silicon channel, gate metal or fixed charge, and the layer was put at the interface by hand. The potentials have no explicit long-range electrostatics. PET-MAD's energies favour large dipoles more than r²SCAN's do, so it probably exaggerates differences between layers. The slab's free faces can set its gap. The melt's height is fixed by an assumed volume for each oxide, which the added thickness mostly repeats.", "note": "This is one small glass. Its step scatters from glass to glass by 0.6 to 1.2 V, depending on the layer, so only the mean of many is a prediction. A state's shares are as the DFT code divides it among the atoms, and another division would give other shares.", "zero_of_the_shifts": "The blank only adds HfO₂ to HfO₂, which should shift nothing, yet its vacuum step lies 0.26 ± 0.05 V from that of the stack with no layer, for an unknown cause. So the zero of these shifts is unsure by about that much, and those from the blank were mostly more negative than the measured ones.", "threshold_shift_of_all_cells_V": {"mean": -0.328, "standard_error": 0.091, "cells": 127, "mean_from_the_stack_with_no_layer": -0.067}, "r2SCAN": {"vacuum_step_hafnia_less_silica_eV": -1.296, "slab_gap_eV": 4.008, "highest_filled_state_shares": {"O": 0.95, "Si": 0.0, "Hf": 0.02, "Ac": 0.02, "P": 0.01}, "lowest_empty_state_shares": {"O": 0.41, "Si": 0.0, "Hf": 0.59, "Ac": 0.0, "P": 0.0}, "threshold_shift_V": -0.327, "largest_force_left_eV_per_angstrom": 0.103, "dopants": {"Ac": {"effective_coordination_number": 6.31, "oxygen_bond_angstrom": 2.559, "share_of_its_oxygens_on_Si": 0.23, "share_of_its_oxygens_on_Hf": 0.62}, "P": {"effective_coordination_number": 3.93, "oxygen_bond_angstrom": 1.537, "share_of_its_oxygens_on_Si": 0.12, "share_of_its_oxygens_on_Hf": 0.5}}, "Si_O_Si_bridges": 44, "oxygens_on_one_Si": 8, "O_O_bonds": 0}, "structure_from_the_learned_potentials": {"cell_angstrom": [10.5, 10.5, 30.0], "elements": "O Si O Si O O O Si Si Si Si O O O O O O O Si O O O O O O O O Si Si O O O Si Si Si Si O O O O O Si O Si Si O O Si O O O Si Si Si O O Si O O O O O O O O O O Si Si O O Si O O O O Hf O Hf O Hf O O O O O O O Hf O O O O Hf O Hf Hf Hf Hf Hf O O O O O O O O Hf Hf O O O O O O O O Hf Hf O O Hf O Hf O O Hf O Hf O Hf O O Hf O Hf O Hf Hf O Hf O O O Ac Ac P O O O O O O O O O O O P P O O O O Ac Ac P", "tags": "111000110111011110001100110111010010110011110001111000000001000001000001122112111111121221121221221122221211112111222112122222222112112122121122111111111111111111111111", "positions_angstrom": [[6.026, 2.584, 15.836], [3.668, 2.043, 12.31], [6.669, 2.444, 10.012], [8.991, 2.382, 6.373], [5.299, 9.043, 7.272], [9.316, 6.219, 5.287], [3.092, 3.379, 12.977], [9.469, 1.659, 11.197], [4.609, 7.704, 7.855], [0.398, 4.531, 10.411], [6.679, 2.562, 11.637], [1.819, 10.116, 10.162], [9.418, 9.768, 7.634], [7.956, 1.749, 17.389], [7.16, 5.474, 9.897], [0.815, 5.55, 11.64], [4.143, 5.209, 9.735], [3.86, 3.095, 8.16], [1.38, 1.75, 6.732], [6.755, 5.609, 5.28], [5.316, 1.933, 12.245], [4.637, 7.726, 9.468], [10.026, 8.776, 5.286], [5.055, 3.831, 6.021], [6.672, 4.111, 12.115], [8.901, 1.112, 9.781], [8.08, 2.36, 7.727], [4.325, 6.592, 10.578], [1.632, 6.871, 12.22], [0.934, 8.379, 12.102], [10.437, 7.407, 7.485], [10.307, 3.087, 11.051], [5.292, 5.45, 5.953], [2.692, 6.386, 6.304], [2.64, 0.843, 9.483], [8.342, 5.941, 8.913], [5.527, 6.426, 11.657], [9.737, 5.336, 9.593], [0.071, 2.704, 6.645], [8.96, 0.892, 5.669], [1.754, 4.198, 9.576], [0.57, 9.554, 11.006], [1.814, 6.546, 13.789], [8.749, 3.214, 17.22], [9.948, 10.167, 6.136], [8.339, 5.241, 7.472], [8.464, 3.611, 5.454], [7.55, 1.53, 8.986], [10.005, 2.855, 16.218], [3.0, 6.99, 11.378], [8.125, 1.918, 12.12], [4.161, 2.634, 6.638], [5.199, 0.071, 7.787], [8.218, 5.172, 5.853], [0.951, 0.298, 6.134], [2.693, 2.35, 5.967], [10.4, 7.28, 5.854], [2.547, 5.174, 7.397], [3.906, 0.121, 8.765], [10.162, 8.748, 9.938], [8.208, 7.57, 8.754], [5.4, 6.366, 7.32], [3.919, 6.022, 5.27], [6.625, 0.3, 8.495], [1.715, 1.569, 8.295], [3.103, 1.751, 10.779], [4.995, 1.237, 6.661], [9.597, 8.398, 8.484], [3.162, 4.442, 8.725], [3.12, 7.67, 7.198], [1.366, 6.71, 5.452], [6.902, 5.582, 11.488], [1.783, 1.358, 15.382], [1.869, 9.782, 24.726], [1.87, 6.284, 24.73], [0.44, 9.771, 17.161], [5.612, 4.8, 20.265], [1.868, 2.782, 24.726], [9.38, 4.332, 20.479], [0.565, 5.73, 21.059], [1.447, 1.176, 20.22], [1.78, 1.962, 18.276], [8.329, 2.725, 20.975], [6.045, 6.602, 21.134], [2.371, 9.501, 14.833], [4.274, 4.534, 22.717], [1.872, 4.874, 18.77], [9.524, 4.54, 22.715], [3.02, 8.033, 24.302], [4.419, 1.74, 18.251], [0.825, 9.672, 20.748], [9.528, 8.032, 22.717], [3.69, 5.756, 20.477], [3.017, 1.032, 24.299], [6.795, 1.035, 22.913], [3.32, 3.397, 18.025], [0.434, 9.782, 23.197], [5.685, 6.284, 23.201], [7.338, 8.305, 20.824], [10.088, 8.989, 19.1], [9.521, 1.039, 22.714], [1.549, 4.534, 22.912], [9.56, 9.786, 24.665], [9.558, 2.787, 24.666], [7.961, 4.61, 16.97], [9.562, 6.284, 24.672], [4.995, 4.491, 18.4], [9.264, 7.877, 17.435], [4.855, 1.149, 20.344], [2.22, 4.545, 20.912], [6.799, 4.535, 22.911], [5.602, 2.923, 21.048], [0.592, 2.947, 21.032], [3.153, 0.12, 20.104], [4.27, 1.034, 22.716], [7.121, 6.284, 24.729], [4.311, 9.785, 24.674], [7.6, 5.089, 19.723], [5.837, 1.078, 17.023], [8.266, 1.034, 24.298], [5.676, 9.704, 21.077], [4.311, 6.282, 24.67], [8.27, 8.033, 24.301], [1.554, 8.033, 22.91], [3.017, 4.532, 24.3], [7.118, 2.786, 24.727], [6.801, 8.033, 22.912], [5.681, 2.785, 23.2], [7.12, 9.783, 24.727], [8.332, 1.39, 19.569], [1.213, 7.382, 18.837], [5.682, 9.783, 23.201], [10.257, 0.714, 19.024], [8.478, 9.882, 20.146], [0.432, 2.784, 23.197], [6.699, 7.994, 18.918], [8.268, 4.534, 24.3], [1.546, 1.033, 22.91], [0.513, 1.228, 17.022], [0.434, 6.285, 23.201], [3.068, 2.794, 20.292], [8.124, 6.455, 18.137], [4.276, 8.04, 22.719], [4.308, 2.784, 24.669], [6.267, 6.923, 16.926], [0.461, 8.086, 15.354], [1.373, 4.198, 14.477], [2.942, 0.395, 14.842], [8.965, 7.748, 14.07], [8.215, 6.261, 12.185], [1.097, 6.045, 16.682], [10.015, 5.507, 18.568], [7.194, 5.948, 14.389], [6.098, 9.475, 16.966], [3.208, 0.801, 13.342], [10.36, 0.371, 11.725], [9.644, 5.349, 14.131], [6.445, 0.876, 19.156], [3.175, 3.996, 16.182], [5.738, 8.183, 17.68], [0.926, 5.997, 18.193], [9.39, 3.131, 18.744], [4.317, 8.104, 18.173], [8.921, 7.417, 19.941], [4.176, 0.564, 15.699], [5.593, 4.758, 15.625], [3.22, 8.197, 20.417], [8.526, 6.323, 13.764]]}, "structure_after_r2SCAN": {"cell_angstrom": [10.5, 10.5, 30.0], "elements": "O Si O Si O O O Si Si Si Si O O O O O O O Si O O O O O O O O Si Si O O O Si Si Si Si O O O O O Si O Si Si O O Si O O O Si Si Si O O Si O O O O O O O O O O Si Si O O Si O O O O Hf O Hf O Hf O O O O O O O Hf O O O O Hf O Hf Hf Hf Hf Hf O O O O O O O O Hf Hf O O O O O O O O Hf Hf O O Hf O Hf O O Hf O Hf O Hf O O Hf O Hf O Hf Hf O Hf O O O Ac Ac P O O O O O O O O O O O P P O O O O Ac Ac P", "tags": "111000110111011110001100110111010010110011110001111000000001000001000001122112111111121221121221221122221211112111222112122222222112112122121122111111111111111111111111", "positions_angstrom": [[5.969, 2.714, 15.411], [3.668, 2.171, 12.175], [6.692, 2.468, 9.991], [8.991, 2.382, 6.373], [5.299, 9.043, 7.272], [9.316, 6.219, 5.287], [3.145, 3.542, 12.782], [9.458, 1.668, 11.187], [4.609, 7.704, 7.855], [0.392, 4.531, 10.381], [6.686, 2.598, 11.615], [1.834, 10.17, 10.198], [9.418, 9.768, 7.634], [7.921, 1.86, 16.927], [7.099, 5.448, 9.807], [0.808, 5.561, 11.598], [4.151, 5.224, 9.698], [3.86, 3.095, 8.16], [1.38, 1.75, 6.732], [6.755, 5.609, 5.28], [5.312, 1.975, 12.179], [4.683, 7.752, 9.454], [10.026, 8.776, 5.286], [5.055, 3.831, 6.021], [6.705, 4.156, 12.075], [8.9, 1.111, 9.774], [8.08, 2.36, 7.727], [4.308, 6.61, 10.528], [1.639, 6.903, 12.128], [0.899, 8.393, 12.071], [10.437, 7.407, 7.485], [10.311, 3.096, 11.045], [5.292, 5.45, 5.953], [2.692, 6.386, 6.304], [2.651, 0.866, 9.467], [8.342, 5.941, 8.913], [5.478, 6.423, 11.622], [9.727, 5.322, 9.574], [0.071, 2.704, 6.645], [8.96, 0.892, 5.669], [1.744, 4.202, 9.553], [0.567, 9.59, 10.994], [1.916, 6.594, 13.662], [8.597, 3.389, 16.752], [9.948, 10.167, 6.136], [8.339, 5.241, 7.472], [8.464, 3.611, 5.454], [7.55, 1.53, 8.982], [9.866, 3.082, 15.747], [2.936, 7.055, 11.197], [8.125, 1.949, 12.109], [4.161, 2.634, 6.638], [5.199, 0.071, 7.787], [8.218, 5.172, 5.853], [0.951, 0.298, 6.134], [2.693, 2.35, 5.967], [10.4, 7.28, 5.854], [2.547, 5.174, 7.397], [3.906, 0.121, 8.765], [10.192, 8.774, 9.909], [8.208, 7.57, 8.754], [5.4, 6.366, 7.32], [3.919, 6.022, 5.27], [6.625, 0.3, 8.495], [1.715, 1.569, 8.295], [3.138, 1.874, 10.642], [4.995, 1.237, 6.661], [9.597, 8.398, 8.484], [3.162, 4.442, 8.725], [3.12, 7.67, 7.198], [1.366, 6.71, 5.452], [6.874, 5.619, 11.401], [1.58, 1.459, 15.053], [1.728, 10.017, 24.244], [1.729, 6.519, 24.249], [0.217, 9.959, 16.788], [5.456, 5.006, 19.783], [1.727, 3.016, 24.245], [9.215, 4.55, 20.008], [0.429, 5.972, 20.602], [1.306, 1.381, 19.789], [1.609, 2.132, 17.846], [8.163, 2.953, 20.512], [5.868, 6.82, 20.659], [2.288, 9.606, 14.569], [4.134, 4.769, 22.235], [1.676, 5.02, 18.349], [9.383, 4.775, 22.234], [2.879, 8.268, 23.82], [4.279, 1.926, 17.834], [0.679, 9.858, 20.316], [9.387, 8.267, 22.236], [3.53, 5.95, 19.984], [2.876, 1.267, 23.817], [6.654, 1.27, 22.432], [3.16, 3.552, 17.616], [0.293, 10.017, 22.715], [5.544, 6.519, 22.719], [7.148, 8.511, 20.324], [9.921, 9.168, 18.663], [9.38, 1.274, 22.232], [1.408, 4.769, 22.43], [9.42, 10.021, 24.183], [9.418, 3.022, 24.185], [7.78, 4.765, 16.529], [9.421, 6.519, 24.191], [4.841, 4.664, 17.944], [9.101, 8.028, 16.997], [4.7, 1.369, 19.87], [2.065, 4.753, 20.445], [6.658, 4.77, 22.429], [5.445, 3.144, 20.576], [0.43, 3.178, 20.569], [3.004, 0.332, 19.647], [4.13, 1.268, 22.235], [6.98, 6.518, 24.248], [4.17, 10.02, 24.193], [7.427, 5.286, 19.253], [5.704, 1.24, 16.587], [8.125, 1.269, 23.817], [5.526, 9.941, 20.6], [4.17, 6.516, 24.188], [8.13, 8.268, 23.819], [1.413, 8.268, 22.429], [2.876, 4.766, 23.819], [6.977, 3.021, 24.246], [6.66, 8.267, 22.431], [5.54, 3.02, 22.719], [6.979, 10.018, 24.246], [8.195, 1.593, 19.125], [1.05, 7.546, 18.368], [5.541, 10.018, 22.72], [10.112, 0.909, 18.651], [8.304, 10.073, 19.666], [0.291, 3.019, 22.716], [6.52, 8.187, 18.426], [8.128, 4.769, 23.818], [1.405, 1.268, 22.428], [0.258, 1.41, 16.66], [0.293, 6.52, 22.719], [2.897, 2.973, 19.884], [7.935, 6.626, 17.659], [4.135, 8.274, 22.238], [4.167, 3.018, 24.187], [6.099, 7.096, 16.443], [0.293, 8.222, 14.968], [1.193, 4.292, 14.192], [2.774, 0.52, 14.571], [8.685, 8.16, 13.675], [8.212, 6.405, 11.902], [0.938, 6.145, 16.265], [9.833, 5.694, 18.141], [7.07, 6.2, 14.016], [6.02, 9.652, 16.449], [3.068, 0.916, 13.08], [10.342, 0.388, 11.723], [9.601, 5.887, 13.983], [6.315, 1.106, 18.695], [3.03, 4.106, 15.792], [5.591, 8.378, 17.16], [0.75, 6.151, 17.76], [9.25, 3.324, 18.279], [4.158, 8.355, 17.619], [8.729, 7.6, 19.491], [4.001, 0.765, 15.416], [5.41, 4.903, 15.165], [3.065, 8.412, 19.908], [8.397, 6.688, 13.477]]}, "run_times": ["melt and quench of 2 cells with the learned potential PET-MAD, 64 runs (168 atoms): 2,144 to 7,727 s each on 4 vCPUs (AMD EPYC, Intel Xeon).", "r²SCAN relaxation, 127 runs (168 atoms): 392 to 2,006 s each on 16 vCPUs (AMD EPYC, Intel Xeon).", "HSE06 single point, 4 runs (168 atoms): 931 to 1,715 s each on 16 vCPUs (AMD EPYC, Intel Xeon)."]}